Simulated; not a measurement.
{"formula": "BaLaGaO4", "space_group": "P2_1/m", "property": "effective masses", "method": {"name": "r²SCAN without spin–orbit coupling or phonons, as the bare bands' conductivity masses, averaged over each edge's carriers at 300 K", "program": "The DFT code and BoltzTraP2 26.3.1", "known_error": "In our tests against HSE06 with spin–orbit coupling, r²SCAN's mean masses were 8% off for the electrons of 12 semiconductors and 13% off for the holes of nine, which were mostly too light."}, "notes": ["A carrier's mass is the harmonic mean over directions.", "The distance to the next band is the least at one k-point, among the states within 0.1 eV of the edge.", "The remaining notes are on the crystal's structure and ground state.", "The gap in r²SCAN is typically 20 to 30% too narrow, by our tests."], "values": {"electron_mass_mₑ": 0.78, "electron_masses_by_direction_mₑ": {"along b": 0.53, "at 5° from c": 0.74, "at 5° from the normal to the bc plane": 1.7}, "electron_density_of_states_mass_mₑ": 0.78, "effective_density_of_conduction_states_at_300_K_per_cm3": 1.7e+19, "conduction_bottom_at": "Γ", "distance_to_the_next_conduction_band_eV": 0.74, "hole_mass_mₑ": 2.3, "hole_masses_by_direction_mₑ": {"along b": 0.83, "at 9° from the normal to the bc plane": 11, "at 9° from c": 48}, "hole_density_of_states_mass_mₑ": 4.9, "effective_density_of_valence_states_at_300_K_per_cm3": 2.7e+20, "valence_top_at": "Γ", "distance_to_the_next_valence_band_eV": 0.19}, "structure": {"cell": {"a": 5.876, "b": 5.872, "c": 7.283, "beta": 108.27}, "sites": [["Ba", "2e", 0.2078, 0.25, 0.4284], ["La", "2e", 0.2924, 0.25, 0.957], ["Ga", "2e", 0.7472, 0.25, 0.8164], ["O", "2e", 0.9427, 0.25, 0.6624], ["O", "2e", 0.9457, 0.25, 0.0698], ["O", "4f", 0.4682, 0.5115, 0.2178]], "relaxed_in": "r²SCAN", "starting_structure": "a calculated one from the Alexandria database"}, "ground_state": {"method": "r²SCAN", "program": "dft", "energy_above_hull_meV_per_atom": 96, "magnetic_order": "none"}, "notes_on_the_results": {"notes": ["The remaining notes are on the crystal's structure and ground state.", "The crystal lies 96 meV per atom above another structure of this formula, a measured one (COD 2002565) in space group P2_12_12_1."]}, "run_times": {"this_property": ["r²SCAN single point with band energies, 5 runs (14 atoms, 40 k-points): from 8 s (bands at 77 k-points) to 14 s (bands at 320 k-points) on 16 vCPUs, summing to 54 s.", "BoltzTraP2, band interpolation and Boltzmann transport (14 atoms, 5 bands, 552 irreducible k-points): 6 s on 4 vCPUs (AMD EPYC).", "Together these used 15 vCPU-minutes."]}}